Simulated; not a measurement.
{"material": "Cu(111) on V-ended V₃Si(001) (A15 structure)", "family": "metal films on silicides and a germanide", "design": {"metal": "Cu(111)", "substrate": "V3Si(001):V"}, "interface": "Cu(111) on V-ended V₃Si(001) (A15 structure)", "metal_structure": "fcc", "model": "A clean film on a clean face, at 0 K. It is strained to a common cell with at least six of its atoms to a layer, and never to a smaller one or a multiple of that, even where the two lattices match, so it usually meets the face at many different sites. The work of adhesion is the work to part them, or twice the metal's surface energy if that is less. The contact angle follows from it by the Young–Dupré equation.", "method": "r²SCAN+rVV10 with PAW at 450 eV, in the DFT code. The learned potential PET-MAD searched for the face's reconstruction and the film's placing, and DFT relaxed the lowest that it found, with the ceramic's lower half held and the film's outer layers rigid. There is no dipole correction. Each material's crystal and surface energy, and an insulator's band edges, were calculated once beforehand, and aren't among this design's timed runs.", "check_against_measurements": {"summary": "No measurement of wetting was found for these crystals, so the values are unchecked. On insulating oxides and halides, the same method's changes were 0.73 J/m² off, against 0.84 for predicting none.", "properties": {}}, "warnings": ["This face's ending names its highest atoms, or an ionic crystal's highest cation, which needn't make up its whole outer plane."], "caution": "Some of these results are doubtful; see the notes after them.", "work_of_adhesion_J_per_m2": 3.37, "work_to_part_J_per_m2": 3.37, "work_to_part_before_sides_relax_J_per_m2": 4.78, "work_to_part_by_PET_MAD_J_per_m2": 2.84, "given_back_as_sides_relax_J_per_m2": {"film": 1.29, "ceramic": 0.11}, "contact_angle_degrees": 35, "metal_surface_energy_J_per_m2": 1.85, "ceramic_surface_energy_mean_of_both_faces_J_per_m2": 2.97, "first_layer_above_highest_ceramic_atom_angstrom": 1.11, "first_layer_to_nearest_ceramic_atom": {"Cu–V": {"least_angstrom": 2.23, "mean_angstrom": 2.57, "film_atoms": 15, "film_atoms_near_the_least": 6, "near_means_within_angstrom": 0.35}, "Cu–Si": {"least_angstrom": 2.41, "mean_angstrom": 3.18, "film_atoms": 15, "film_atoms_near_the_least": 8, "near_means_within_angstrom": 0.35}}, "in_the_top_angstrom_of_a_cell_of_the_bare_face": "1 V", "area_angstrom2": 87.2, "film_principal_strains": [0.0488, 0.0092], "angle_as_laid_between_film_shortest_in_plane_bond_and_face_shortest_repeat_degrees": 14.0, "k_mesh": [3, 3, 1], "crystals": ["V₃Si is indexed in Pm-3n, with a = 4.668 Å, as DFT relaxed it. It started from the Crystallography Open Database's entry 2300555, which PET-MAD relaxed first."], "structure_relaxed_by_PET_MAD": {"cell_angstrom": [[9.337, 0.0, 0.0], [0.0, 9.337, 0.0], [0.0, 0.0, 26.726]], "elements": ["V", "V", "V", "V", "V", "V", "V", "V", "Si", "Si", "Si", "Si", "V", "V", "V", "V", "V", "V", "V", "V", "V", "V", "V", "V", "Si", "Si", "Si", "Si", "V", "V", "V", "V", "V", "V", "V", "V", "V", "V", "V", "V", "Si", "Si", "Si", "Si", "V", "V", "V", "V", "V", "V", "V", "V", "V", "V", "V", "V", "Si", "Si", "Si", "Si", "V", "V", "V", "V", "Cu", "Cu", "Cu", "Cu", "Cu", "Cu", "Cu", "Cu", "Cu", "Cu", "Cu", "Cu", "Cu", "Cu", "Cu", "Cu", "Cu", "Cu", "Cu", "Cu", "Cu", "Cu", "Cu", "Cu", "Cu", "Cu", "Cu", "Cu", "Cu", "Cu", "Cu", "Cu", "Cu", "Cu", "Cu", "Cu", "Cu", "Cu", "Cu", "Cu", "Cu", "Cu", "Cu", "Cu", "Cu", "Cu", "Cu", "Cu", "Cu", "Cu", "Cu", "Cu", "Cu", "Cu", "Cu", "Cu", "Cu", "Cu", "Cu", "Cu"], "positions_angstrom": [[2.333, 3.515, 5.627], [2.333, 8.184, 5.627], [7.002, 3.515, 5.627], [7.002, 8.184, 5.627], [2.333, 1.152, 5.628], [2.333, 5.821, 5.628], [7.002, 1.152, 5.628], [7.002, 5.821, 5.628], [9.336, 0.0, 5.5], [9.336, 4.668, 5.5], [4.667, 0.0, 5.5], [4.667, 4.668, 5.5], [9.336, 2.334, 6.493], [9.336, 7.003, 6.493], [4.667, 2.334, 6.493], [4.667, 7.003, 6.493], [1.17, 9.337, 7.821], [1.17, 4.668, 7.821], [5.839, 9.337, 7.821], [5.839, 4.668, 7.821], [3.497, 9.336, 7.821], [3.497, 4.668, 7.821], [8.165, 9.336, 7.821], [8.165, 4.668, 7.821], [2.334, 2.334, 7.857], [2.334, 7.002, 7.857], [7.002, 2.334, 7.857], [7.002, 7.002, 7.857], [0.0, 2.334, 8.978], [0.0, 7.003, 8.978], [4.668, 2.334, 8.978], [4.668, 7.003, 8.978], [2.338, 3.499, 10.169], [2.331, 8.18, 10.148], [7.001, 3.503, 10.163], [6.997, 8.169, 10.158], [2.33, 1.176, 10.17], [2.338, 5.825, 10.148], [6.993, 1.169, 10.168], [7.006, 5.834, 10.163], [-0.007, -0.008, 10.146], [-0.0, 4.675, 10.156], [4.663, 0.019, 10.157], [4.673, 4.653, 10.163], [9.336, 2.33, 11.361], [9.332, 7.005, 11.395], [4.664, 2.34, 11.444], [4.683, 7.012, 11.344], [1.122, 9.34, 12.456], [1.154, 4.67, 12.47], [5.79, 9.344, 12.485], [5.815, 4.673, 12.517], [3.519, 0.031, 12.476], [3.561, 4.665, 12.493], [8.177, -0.011, 12.458], [8.215, 4.666, 12.498], [2.358, 2.346, 12.503], [2.331, 7.006, 12.424], [6.976, 2.352, 12.471], [7.024, 7.003, 12.489], [-0.001, 2.39, 13.559], [0.016, 6.888, 13.692], [4.686, 2.477, 13.861], [4.696, 6.982, 13.538], [11.445, 10.531, 14.716], [9.092, 11.254, 15.751], [16.323, 10.502, 14.58], [13.906, 9.586, 14.878], [14.055, 14.111, 15.005], [11.702, 12.862, 14.769], [9.447, 13.93, 14.982], [16.395, 12.845, 14.812], [13.761, 16.747, 15.727], [11.812, 15.193, 14.65], [10.098, 16.302, 15.971], [16.426, 15.172, 14.788], [11.693, 8.216, 14.57], [9.236, 18.428, 14.856], [16.174, 17.508, 14.82], [14.81, 11.404, 16.462], [12.409, 10.508, 17.01], [10.041, 9.598, 17.122], [16.709, 9.8, 16.937], [15.368, 13.769, 17.062], [12.958, 12.87, 16.991], [10.562, 12.281, 17.143], [17.07, 12.155, 17.245], [15.653, 16.179, 17.049], [13.411, 15.199, 17.252], [11.097, 14.58, 17.099], [17.819, 14.55, 17.102], [14.408, 18.402, 17.227], [11.912, 17.365, 17.133], [8.4, 17.083, 17.157], [16.194, 10.811, 19.17], [13.704, 10.188, 19.17], [11.214, 9.566, 19.17], [8.724, 8.943, 19.17], [16.816, 13.3, 19.17], [14.326, 12.678, 19.17], [11.837, 12.056, 19.17], [9.347, 11.433, 19.17], [17.439, 15.79, 19.17], [14.949, 15.168, 19.17], [12.459, 14.545, 19.17], [9.969, 13.923, 19.17], [15.571, 17.658, 19.17], [13.082, 17.035, 19.17], [10.592, 16.413, 19.17], [13.289, 11.641, 21.226], [10.799, 11.018, 21.226], [17.646, 10.396, 21.226], [15.156, 9.773, 21.226], [13.912, 14.13, 21.226], [11.422, 13.508, 21.226], [8.932, 12.886, 21.226], [15.779, 12.263, 21.226], [14.534, 16.62, 21.226], [12.044, 15.998, 21.226], [9.554, 15.375, 21.226], [16.401, 14.753, 21.226], [12.667, 9.151, 21.226], [10.177, 17.865, 21.226], [17.024, 17.243, 21.226]]}, "structure_relaxed_by_DFT": {"cell_angstrom": [[9.337, 0.0, 0.0], [0.0, 9.337, 0.0], [0.0, 0.0, 26.726]], "elements": ["V", "V", "V", "V", "V", "V", "V", "V", "Si", "Si", "Si", "Si", "V", "V", "V", "V", "V", "V", "V", "V", "V", "V", "V", "V", "Si", "Si", "Si", "Si", "V", "V", "V", "V", "V", "V", "V", "V", "V", "V", "V", "V", "Si", "Si", "Si", "Si", "V", "V", "V", "V", "V", "V", "V", "V", "V", "V", "V", "V", "Si", "Si", "Si", "Si", "V", "V", "V", "V", "Cu", "Cu", "Cu", "Cu", "Cu", "Cu", "Cu", "Cu", "Cu", "Cu", "Cu", "Cu", "Cu", "Cu", "Cu", "Cu", "Cu", "Cu", "Cu", "Cu", "Cu", "Cu", "Cu", "Cu", "Cu", "Cu", "Cu", "Cu", "Cu", "Cu", "Cu", "Cu", "Cu", "Cu", "Cu", "Cu", "Cu", "Cu", "Cu", "Cu", "Cu", "Cu", "Cu", "Cu", "Cu", "Cu", "Cu", "Cu", "Cu", "Cu", "Cu", "Cu", "Cu", "Cu", "Cu", "Cu", "Cu", "Cu", "Cu", "Cu"], "positions_angstrom": [[2.333, 3.515, 5.627], [2.333, 8.184, 5.627], [7.002, 3.515, 5.627], [7.002, 8.184, 5.627], [2.333, 1.152, 5.628], [2.333, 5.821, 5.628], [7.002, 1.152, 5.628], [7.002, 5.821, 5.628], [9.336, 0.0, 5.5], [9.336, 4.668, 5.5], [4.667, 0.0, 5.5], [4.667, 4.668, 5.5], [9.336, 2.334, 6.493], [9.336, 7.003, 6.493], [4.667, 2.334, 6.493], [4.667, 7.003, 6.493], [1.17, 9.337, 7.821], [1.17, 4.668, 7.821], [5.839, 9.337, 7.821], [5.839, 4.668, 7.821], [3.497, 9.336, 7.821], [3.497, 4.668, 7.821], [8.165, 9.336, 7.821], [8.165, 4.668, 7.821], [2.334, 2.334, 7.857], [2.334, 7.002, 7.857], [7.002, 2.334, 7.857], [7.002, 7.002, 7.857], [0.0, 2.334, 8.978], [0.0, 7.003, 8.978], [4.668, 2.334, 8.978], [4.668, 7.003, 8.978], [2.344, 3.496, 10.143], [2.326, 8.17, 10.131], [6.996, 3.495, 10.139], [7.002, 8.165, 10.135], [2.337, 1.181, 10.14], [2.332, 5.835, 10.134], [6.99, 1.178, 10.14], [7.011, 5.838, 10.14], [-0.005, -0.011, 10.132], [0.0, 4.68, 10.15], [4.665, 0.021, 10.136], [4.673, 4.648, 10.147], [9.332, 2.323, 11.32], [9.334, 7.008, 11.376], [4.661, 2.333, 11.411], [4.673, 7.011, 11.303], [1.115, 9.344, 12.452], [1.151, 4.671, 12.472], [5.786, 9.338, 12.469], [5.816, 4.67, 12.486], [3.514, 0.022, 12.442], [3.555, 4.665, 12.478], [8.174, -0.004, 12.45], [8.211, 4.667, 12.504], [2.355, 2.344, 12.464], [2.317, 7.006, 12.406], [6.973, 2.349, 12.434], [7.027, 7.005, 12.454], [-0.001, 2.381, 13.497], [-0.007, 6.872, 13.697], [4.673, 2.488, 13.832], [4.689, 6.993, 13.466], [11.429, 10.533, 14.681], [9.093, 11.256, 15.679], [16.317, 10.498, 14.536], [13.896, 9.595, 14.809], [14.047, 14.106, 14.94], [11.69, 12.863, 14.719], [9.442, 13.922, 14.947], [16.4, 12.842, 14.749], [13.804, 16.748, 15.648], [11.818, 15.19, 14.619], [10.151, 16.345, 15.962], [16.389, 15.165, 14.731], [11.713, 8.224, 14.529], [9.229, 18.424, 14.796], [16.156, 17.51, 14.794], [14.809, 11.416, 16.406], [12.437, 10.529, 16.93], [10.055, 9.595, 17.03], [16.743, 9.839, 16.88], [15.338, 13.776, 16.991], [12.958, 12.885, 16.926], [10.574, 12.252, 17.052], [17.071, 12.197, 17.134], [15.651, 16.162, 16.985], [13.378, 15.222, 17.154], [11.083, 14.548, 17.002], [17.784, 14.586, 17.004], [14.445, 18.415, 17.13], [11.972, 17.423, 17.046], [8.372, 17.101, 17.031], [16.196, 10.806, 19.071], [13.706, 10.184, 19.071], [11.216, 9.561, 19.071], [8.727, 8.939, 19.071], [16.819, 13.296, 19.071], [14.329, 12.674, 19.071], [11.839, 12.051, 19.071], [9.349, 11.429, 19.071], [17.441, 15.786, 19.071], [14.951, 15.163, 19.071], [12.461, 14.541, 19.071], [9.972, 13.918, 19.071], [15.574, 17.653, 19.071], [13.084, 17.031, 19.071], [10.594, 16.408, 19.071], [13.291, 11.636, 21.127], [10.802, 11.014, 21.127], [17.649, 10.391, 21.127], [15.159, 9.769, 21.127], [13.914, 14.126, 21.127], [11.424, 13.504, 21.127], [8.934, 12.881, 21.127], [15.781, 12.259, 21.127], [14.536, 16.616, 21.127], [12.046, 15.993, 21.127], [9.557, 15.371, 21.127], [16.404, 14.748, 21.127], [12.669, 9.146, 21.127], [10.179, 17.861, 21.127], [17.026, 17.238, 21.127]]}, "notes_on_the_results": {"known_limit": "The work to part is the strained film's, while the metal's surface energy is the unstrained one. The contact angle, the cap on the work of adhesion and any interface energy therefore mix the two, and may be biased where the strain changes the film's area by over 5%, as it does in this cell. The size of that bias wasn't calculated. ", "warnings": ["The first layer's atoms have moved sideways against one another by 1.0 Å in rms, so that layer has turned or rearranged under the rest of the film, and the results are for that structure. In PET-MAD this placing takes 2.84 J/m² to part, against a median of 2.54 for all 16.", "The ceramic's top, from which the height is taken, is at its highest V, and 0.26 Å above the bare face's. Of the atoms in its outer 1 Å, 2 of 4 V have risen by 0.13 to 0.26 Å and 1 of 4 V has sunk by 0.10 Å. The rest have kept their heights within 0.1 Å."]}, "run_times": ["search of a film's placings with PET-MAD (124 atoms): 176 s on 16 vCPUs (AMD EPYC).", "r²SCAN+rVV10 relaxation of a slab, 6 runs (60 to 124 atoms): 56 to 1,158 s each on 16 vCPUs (AMD EPYC, Intel Xeon)."]}